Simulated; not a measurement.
{"formula": "Dy3InN", "space_group": "Pm-3m", "property": "surface energy and work function", "of": {"face": "(1 1 1)", "terminations": ["Dy3In, with N at 1.38 Å beneath it as cut", "N, with Dy3In at 1.38 Å beneath it as cut"]}, "method": {"name": "r²SCAN on a slab", "program": "our DFT code", "known_error": "In our r²SCAN tests, work functions were 0.2 eV too low on average and up to 0.7 (37 faces of 16 crystals), and five elements' mean surface energies within 21% of measurement; compounds' are untested."}, "notes": ["The surface stress is rough: in our test on one face of a metal, it went from 0.8 to 1.9 N/m with the mesh and the thickness.", "The cut breaks 15.1 Dy–Dy (3.39 Å), 15.1 Dy–In (3.39 Å) and 7.5 Dy–N (2.40 Å) bonds per nm², for the two new faces together.", "The slab's two sides differ, so its energy and stress are their means, and any pair of numbers is in the order of the terminations.", "The slab is bare and stoichiometric. A learned potential (PET-OMat) chose its cut and starting positions, from which r²SCAN relaxed it, with its middle held. A reconstruction may have been missed, and no other thickness was tried.", "The remaining notes are on the crystal's structure and ground state.", "Dy is calculated as trivalent, with its 4f electrons held in the core, so their moment and levels are left out. Its PAW file is pslibrary's, regenerated with an added f projector that was set by agreement with VASP."], "structure": {"cell": {"a": 4.791}, "sites": [["Dy", "3c", 0, 0.5, 0.5], ["In", "1a", 0, 0, 0], ["N", "1b", 0.5, 0.5, 0.5]], "relaxed_in": "r²SCAN", "starting_structure": "a measured one from the Crystallography Open Database", "slab": {"atoms": 30, "thickness_A": 16.6, "surface_cell": {"a": 6.78, "b": 6.78, "gamma": 60.0}}}, "values": {"mean_surface_energy_J_per_m2": 1.55, "work_function_eV": [3.62, 4.22], "mean_tensile_surface_stress_averaged_over_directions_N_per_m": 0.3, "outer_atoms_move_out_from_slab_middle_A": [{"Dy": 0.08, "In": -0.08}, {"N": -0.44}]}, "ground_state": {"method": "r²SCAN", "program": "our DFT code", "energy_above_hull_meV_per_atom": 0, "magnetic_order_without_4f_moments": "none"}, "notes_on_the_results": {"notes": ["Another cut of this face gives 1.52 J/m²."]}, "run_times": {"this_property": ["The learned potential PET-OMat, first guess at the structure, which DFT may not use (5 atoms): 10 s on 4 vCPUs (AMD EPYC).", "The learned potential PET-OMat, screening and relaxations of candidate slabs, 3 runs (at most 112 atoms): from 44 s (1 face) to 1.7 min (7 faces) on 16 vCPUs (AMD EPYC), summing to 3.2 min.", "Our DFT code, r²SCAN relaxation in a fixed cell, 5 runs (cell with vacuum, 5 steps): from 17 s (15 atoms, 64 k-points) to 1.7 min (60 atoms, 24 k-points) on 16 vCPUs (AMD EPYC), summing to 4.3 min.", "Our DFT code, r²SCAN single point, 4 runs: from 20 s (5 atoms, 2,016 k-points) to 78 s (15 atoms, 144 k-points, cell with vacuum) on 4 vCPUs (AMD EPYC), summing to 3.0 min.", "Our DFT code, r²SCAN single point, 5 runs: from 15 s (10 atoms, 960 k-points) to 2.2 min (60 atoms, 40 k-points, cell with vacuum) on 16 vCPUs (AMD EPYC), summing to 5.4 min.", "Together these used 3.7 vCPU-hours.", "These runs were for 5 cuts of its faces together."]}}